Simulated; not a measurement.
{"series": "A molecule breaks one of a surface atom's bonds (the etchant: X₂; the proton's relay: none; the surface: Ge(100)-(2×1), with one X on each dimer atom; the site: 1; the bond: to *Ge (a back bond); the atom's end groups: X; the atom's bonds to the solid: 3)", "what_changes": "the halogen X", "about": "These values are gathered from the members' own records, and the series may have further members that aren't given here. A pair of members is compared in the methods that have both. The methods disagree on it if two put it in opposite orders, each by more than any stated margin, and it's otherwise too close to tell if one is within that margin. Signs are counted likewise. A percentage is null where the mean size is within the margin. Agreement between methods doesn't show that they're right.", "quantities": [{"quantity": "the adsorption energy, in eV", "methods_and_checks": ["Plane-wave PAW DFT on slabs in VASP 6.6.1, with no zero-point terms. A learned potential proposed the structures, r²SCAN+rVV10 converged them, and any other method is a single point on those. Where 17 saddles from the same search were set against experiments, mostly for small molecules on silicon and metals, r²SCAN+rVV10's energy from the gas was off by 0.38 eV on average (70% of their mean size), and too low in 16. Against seven measured activation energies of eliminations from silanes, halodisilanes and germanes in the gas, r²SCAN+rVV10 with zero-point terms was off by 0.18 eV on average (8%), and missed our mark on the changes between like reactions (0.28 eV off, or about 100% of their mean size). On those molecules ωB97M-V (7%) and CCSD(T) (5%) met our marks. The highest step of one atom's removal didn't predict the measured activation energies of eight whole etches of Si and SiO₂, and missed our mark. Three of those, all by halogens or their atoms, had a stage for which no path to a stable product was found, and the other five were off by 0.8 eV on average (about 80%). These checks, and any counts of repeated searches, are from calculations in our DFT code, another code. The quickest 26 of 28 steps that were searched afresh in both codes had the same sort of outcome, though in one a search found only a part of the path. Their r²SCAN+rVV10 barriers and other energies differed by a mean 0.018 eV (under 2%), and by at most 0.05 eV but for two reaction energies (0.13 and 0.28 eV), whose searches probably found different products. The other 2 weren't compared. RPBE has no dispersion term, so can put a state that dispersion binds, as it does a large adsorbed molecule, far too high. The methods' agreement is therefore also counted without it."], "members": [{"member": "F", "note": "Its own record lists a doubt. A search for the etchant's first reaction there has a record of its own.", "r²SCAN+rVV10": -0.27, "HSE06-D3(BJ)": -0.04, "rev-vdW-DF2": -0.19, "RPBE": 0.18}, {"member": "Br", "note": "Its own record lists a doubt. A search for the etchant's first reaction there has a record of its own.", "r²SCAN+rVV10": -0.23, "HSE06-D3(BJ)": -0.27, "rev-vdW-DF2": -0.22, "RPBE": 0.13}, {"member": "I", "note": "Its own record lists a doubt.", "r²SCAN+rVV10": -0.34, "HSE06-D3(BJ)": -0.44, "rev-vdW-DF2": -0.38, "RPBE": 0.07}], "agreement": {"margin": 0.03, "all methods but RPBE": {"on_each_member's_sign": {"agree": 3, "disagree": 0}, "on_each_pair's_order": {"agree": 2, "disagree": 1}}, "all methods": {"on_each_member's_sign": {"agree": 0, "disagree": 3}, "on_each_pair's_order": {"agree": 2, "disagree": 1}}, "HSE06-D3(BJ) against r²SCAN+rVV10": {"on_each_member's_sign": {"agree": 3, "disagree": 0}, "on_each_pair's_order": {"agree": 2, "disagree": 1}, "mean_difference": 0.03, "mean_absolute_difference_as_percent_of_the_mean_size": 44.0, "mean_absolute_difference_in_changes_between_members_as_percent_of_their_mean_size": 300.0}, "rev-vdW-DF2 against r²SCAN+rVV10": {"on_each_member's_sign": {"agree": 3, "disagree": 0}, "on_each_pair's_order": {"agree": 2, "disagree": 0, "too_close_to_tell": 1}, "mean_difference": 0.0167, "mean_absolute_difference_as_percent_of_the_mean_size": 15.5, "mean_absolute_difference_in_changes_between_members_as_percent_of_their_mean_size": 109.1}, "RPBE against r²SCAN+rVV10": {"on_each_member's_sign": {"agree": 0, "disagree": 3}, "on_each_pair's_order": {"agree": 2, "disagree": 1}, "mean_difference": 0.407, "mean_absolute_difference_as_percent_of_the_mean_size": 145.2, "mean_absolute_difference_in_changes_between_members_as_percent_of_their_mean_size": 81.8}}}, {"quantity": "the reaction energy, in eV", "methods_and_checks": ["Plane-wave PAW DFT on slabs in VASP 6.6.1, with no zero-point terms. A learned potential proposed the structures, r²SCAN+rVV10 converged them, and any other method is a single point on those. Where 17 saddles from the same search were set against experiments, mostly for small molecules on silicon and metals, r²SCAN+rVV10's energy from the gas was off by 0.38 eV on average (70% of their mean size), and too low in 16. Against seven measured activation energies of eliminations from silanes, halodisilanes and germanes in the gas, r²SCAN+rVV10 with zero-point terms was off by 0.18 eV on average (8%), and missed our mark on the changes between like reactions (0.28 eV off, or about 100% of their mean size). On those molecules ωB97M-V (7%) and CCSD(T) (5%) met our marks. The highest step of one atom's removal didn't predict the measured activation energies of eight whole etches of Si and SiO₂, and missed our mark. Three of those, all by halogens or their atoms, had a stage for which no path to a stable product was found, and the other five were off by 0.8 eV on average (about 80%). These checks, and any counts of repeated searches, are from calculations in our DFT code, another code. The quickest 26 of 28 steps that were searched afresh in both codes had the same sort of outcome, though in one a search found only a part of the path. Their r²SCAN+rVV10 barriers and other energies differed by a mean 0.018 eV (under 2%), and by at most 0.05 eV but for two reaction energies (0.13 and 0.28 eV), whose searches probably found different products. The other 2 weren't compared. RPBE has no dispersion term, so can put a state that dispersion binds, as it does a large adsorbed molecule, far too high. The methods' agreement is therefore also counted without it."], "members": [{"member": "F", "note": "Its own record lists a doubt. A search for the etchant's first reaction there has a record of its own.", "r²SCAN+rVV10": -5.81, "HSE06-D3(BJ)": -5.47, "rev-vdW-DF2": -5.49, "RPBE": -4.91}, {"member": "Br", "note": "Its own record lists a doubt. A search for the etchant's first reaction there has a record of its own.", "r²SCAN+rVV10": -0.52, "HSE06-D3(BJ)": -0.54, "rev-vdW-DF2": -0.63, "RPBE": 1.04}, {"member": "I", "note": "Its own record lists a doubt.", "r²SCAN+rVV10": 1.47, "HSE06-D3(BJ)": 0.92, "rev-vdW-DF2": 0.95, "RPBE": 2.98}], "agreement": {"margin": 0.03, "all methods but RPBE": {"on_each_member's_sign": {"agree": 3, "disagree": 0}, "on_each_pair's_order": {"agree": 3, "disagree": 0}}, "all methods": {"on_each_member's_sign": {"agree": 2, "disagree": 1}, "on_each_pair's_order": {"agree": 3, "disagree": 0}}, "HSE06-D3(BJ) against r²SCAN+rVV10": {"on_each_member's_sign": {"agree": 3, "disagree": 0}, "on_each_pair's_order": {"agree": 3, "disagree": 0}, "mean_difference": -0.0767, "mean_absolute_difference_as_percent_of_the_mean_size": 11.7, "mean_absolute_difference_in_changes_between_members_as_percent_of_their_mean_size": 12.2}, "rev-vdW-DF2 against r²SCAN+rVV10": {"on_each_member's_sign": {"agree": 3, "disagree": 0}, "on_each_pair's_order": {"agree": 3, "disagree": 0}, "mean_difference": -0.103, "mean_absolute_difference_as_percent_of_the_mean_size": 12.2, "mean_absolute_difference_in_changes_between_members_as_percent_of_their_mean_size": 11.5}, "RPBE against r²SCAN+rVV10": {"on_each_member's_sign": {"agree": 2, "disagree": 1}, "on_each_pair's_order": {"agree": 3, "disagree": 0}, "mean_difference": 1.32, "mean_absolute_difference_as_percent_of_the_mean_size": 50.9, "mean_absolute_difference_in_changes_between_members_as_percent_of_their_mean_size": 9.1}}}]}